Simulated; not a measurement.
{"material": "Ni₃Sn₄ on GaAs(110)", "family": "metallic compounds on III–V and II–VI semiconductors", "design": {"semiconductor": "GaAs", "face": "(110)", "contact": "Ni3Sn4"}, "name": "Ni₃Sn₄ on GaAs(110)", "semiconductor": "GaAs", "semiconductor_face": "(110)", "contact": "Ni3Sn4", "contact_structure": "relaxed from COD 2106093", "contact_space_group": "C2/m", "spin": "none, so any magnetic order is left out", "terminating_element": null, "segregated_element": null, "method": "Periodic cells of alternating semiconductor and contact, each with two interfaces and its own orientation of the contact, which takes the strain. The learned potential PET-MAD chose each cell's endings and arrangement. Our DFT code then relaxed all but the semiconductor's middle in r²SCAN (PAW, 480 eV). A barrier joins r²SCAN's Fermi level to the bulk's HSE06 band edges through the electrostatic potential in that middle, with spin–orbit coupling in the valence edge. It and the interface energy are means of the cell's two interfaces. The interface energy is against the bulk semiconductor and the strained contact, whose strain energy is the learned potential's, at the chemical potentials given, and against the pure element for any added atoms. A relaxation has settled once its forces are under 0.12 eV/Å and the next step promises under 0.03 eV, or once they are under 0.35 eV/Å and two steps have gained under 0.03 eV.", "check_against_measurements": {"summary": "This method failed its comparison with measurements on such contacts. Against 47 published barriers of cleanly laid contacts on III–V crystals, nearly all pure metals and two on an antimony-covered face, it was 0.30 eV off (root mean square), and 0.19 eV too low on average. The difference between two contacts on one crystal was 0.22 eV off, which is worse than the 0.17 eV of predicting none, though the difference between two semiconductors under one metal did beat that. These compounds, the ordered alloys and interface energies are unchecked. So these values are this method's, and aren't known to be a real contact's.", "properties": {}}, "notes": ["arsenic's chemical potential is against its layers as r²SCAN relaxed them, which lie much further apart than in grey arsenic", "every interface is clean and at 0 K; the search lets the outer 3 to 4 Å of each crystal mix, which for a reactive metal can take up most or all of the contact, as that may be only 11 Å thick", "the search is short and can miss the lowest arrangement, and the barriers have no image lowering or band bending", "the k-mesh is shifted to leave out the zone's centre, so states at a band's very edge aren't sampled; a negative barrier means that the Fermi level lies in the band, and its size is rough", "VASP supplied the band edges' small steps from the k-mesh to the true extrema, and the spin–orbit shift"], "electron_barrier_eV": 0.78, "hole_barrier_eV": 0.44, "hse06_band_gap_eV": 1.23, "interface_energy_J_per_m2": 0.85, "values_are": "means over the cells", "cells_without_a_result": 0, "barrier_standard_error_eV": 0.07, "barrier_standard_error_is": "from the 0.14 eV by which such a contact's cells usually scatter", "chemical_potentials_against_the_elements_eV": {"Ga": -0.45, "As": -0.45, "Ni": -0.29, "Sn": -0.21}, "cells": [{"contact_face": "(10-1)", "contact_strains_percent": [-1.1, -5.0], "area_angstrom2": 90.9, "formula": "As56Ga56Ni30Sn36", "electron_barrier_eV": 0.72, "hole_barrier_eV": 0.5, "interface_energy_J_per_m2": 0.78, "rough_electron_barriers_at_the_semiconductors_upper_and_lower_faces_from_the_field_in_its_middle_eV": [0.81, 0.63], "k_mesh": [4, 2, 1], "largest_force_eV_per_angstrom": 0.064, "relaxation_settled": true, "thickest_mixed_layer_angstrom": 0.0, "contact_atoms": 66, "contact_atoms_over_3.6_angstrom_from_the_semiconductors": 42, "structure_from_the_learned_potential": {"lattice_angstrom": [[8.019, 0.0, 0.0], [0.0, 11.341, 0.0], [-0.009, -2.379, 40.53]], "species": ["Ni", "Ni", "Sn", "Sn", "Sn", "Sn", "Sn", "Sn", "Sn", "Sn", "Ni", "Ni", "Ni", "Ni", "Ni", "Ni", "Sn", "Sn", "As", "As", "Ga", "Ga", "Ga", "Ga", "As", "As", "Ga", "Ga", "As", "As", "As", "As", "Ga", "Ga", "As", "As", "Ga", "Ga", "As", "As", "Ga", "Ga", "Ga", "Ga", "Ga", "Ga", "As", "As", "As", "As", "Ga", "As", "Ga", "As", "Ga", "As", "Ga", "As", "Ga", "As", "Ga", "As", "Ga", "As", "Ga", "As", "Ga", "As", "Ga", "As", "Ga", "As", "Ga", "As", "Ga", "As", "Ga", "As", "Ga", "As", "Ga", "As", "Ga", "As", "Ga", "As", "Ga", "As", "Ga", "As", "Ga", "As", "Ga", "As", "Ga", "As", "Ga", "As", "Ga", "As", "Ga", "As", "Ga", "As", "Ga", "As", "As", "As", "As", "As", "Ga", "Ga", "Ga", "Ga", "Ga", "Ga", "Ga", "As", "Ga", "As", "As", "As", "Ga", "Ga", "As", "As", "As", "As", "Ga", "Ga", "Sn", "Sn", "Ni", "Ni", "Ni", "Ni", "Ni", "Ni", "Sn", "Sn", "Sn", "Sn", "Sn", "Sn", "Sn", "Sn", "Ni", "Ni", "Ni", "Ni", "Ni", "Ni", "Sn", "Sn", "Sn", "Sn", "Sn", "Sn", "Sn", "Sn", "Ni", "Ni", "Ni", "Ni", "Ni", "Ni", "Sn", "Sn", "Sn", "Sn", "Sn", "Sn", "Sn", "Sn", "Ni", "Ni", "Ni", "Ni"], "cartesian_positions_angstrom": [[2.011, 3.493, -18.032], [6.02, 3.493, -18.032], [8.026, 8.584, -17.919], [4.017, 8.584, -17.919], [8.026, 1.938, -17.392], [4.016, 1.938, -17.392], [6.021, 6.033, -17.194], [2.011, 6.033, -17.194], [2.013, 10.576, -16.569], [6.022, 10.576, -16.569], [4.016, 4.419, -16.604], [0.007, 4.419, -16.604], [8.025, 6.989, -15.801], [4.016, 6.989, -15.801], [0.009, 9.382, -15.508], [4.018, 9.382, -15.508], [6.023, 3.464, -15.335], [2.014, 3.465, -15.335], [2.011, 7.965, -14.673], [6.021, 7.964, -14.673], [8.033, 5.243, -14.283], [4.025, 5.243, -14.283], [4.015, 11.238, -14.095], [8.025, 11.238, -14.095], [2.012, 1.331, -13.851], [6.021, 1.331, -13.851], [2.008, 8.525, -12.183], [6.018, 8.524, -12.183], [4.015, 4.239, -12.031], [8.025, 4.239, -12.031], [4.014, 9.924, -12.012], [8.024, 9.924, -12.012], [2.01, 2.796, -11.898], [6.02, 2.796, -11.898], [2.008, 7.104, -10.134], [6.018, 7.104, -10.134], [4.012, 5.705, -10.055], [8.022, 5.705, -10.055], [6.019, 1.388, -9.931], [2.009, 1.389, -9.932], [8.024, 11.311, -9.983], [4.014, 11.311, -9.983], [2.007, 8.48, -8.057], [6.017, 8.48, -8.057], [6.016, 2.861, -7.988], [2.006, 2.861, -7.988], [8.021, 4.278, -8.039], [4.011, 4.278, -8.039], [4.012, 9.891, -8.002], [0.003, 9.891, -8.002], [0.0, 0.0, -6.015], [6.015, 7.088, -6.015], [0.0, 5.671, -6.015], [6.015, 1.418, -6.015], [4.01, 0.0, -6.015], [2.005, 7.088, -6.015], [4.01, 5.671, -6.015], [2.005, 1.418, -6.015], [2.005, 2.835, -4.01], [0.0, 9.924, -4.01], [2.005, 8.506, -4.01], [0.0, 4.253, -4.01], [6.015, 2.835, -4.01], [4.01, 9.924, -4.01], [6.015, 8.506, -4.01], [4.01, 4.253, -4.01], [4.01, 5.671, -2.005], [2.005, 1.418, -2.005], [4.01, 11.341, -2.005], [2.005, 7.088, -2.005], [8.019, 5.671, -2.005], [6.015, 1.418, -2.005], [8.019, 11.341, -2.005], [6.015, 7.088, -2.005], [6.015, 8.506, 0.0], [4.01, 4.253, 0.0], [6.015, 2.835, 0.0], [4.01, 9.924, 0.0], [2.005, 8.506, 0.0], [0.0, 4.253, 0.0], [2.005, 2.835, 0.0], [0.0, 9.924, 0.0], [0.0, 0.0, 2.005], [6.015, 7.088, 2.005], [0.0, 5.671, 2.005], [6.015, 1.418, 2.005], [4.01, 0.0, 2.005], [2.005, 7.088, 2.005], [4.01, 5.671, 2.005], [2.005, 1.418, 2.005], [2.005, 2.835, 4.01], [0.0, 9.924, 4.01], [2.005, 8.506, 4.01], [0.0, 4.253, 4.01], [6.015, 2.835, 4.01], [4.01, 9.924, 4.01], [6.015, 8.506, 4.01], [4.01, 4.253, 4.01], [4.01, 5.671, 6.015], [2.005, 1.418, 6.015], [4.01, 0.0, 6.015], [2.005, 7.088, 6.015], [0.0, 5.671, 6.015], [6.015, 1.418, 6.015], [0.0, 0.0, 6.015], [6.015, 7.088, 6.015], [4.007, 9.947, 8.004], [-0.003, 9.947, 8.004], [4.007, 4.224, 8.059], [8.018, 4.224, 8.059], [6.012, 8.555, 7.94], [2.002, 8.555, 7.94], [6.012, 2.798, 8.099], [2.002, 2.798, 8.1], [4.009, 11.405, 9.977], [-0.001, 11.406, 9.977], [4.006, 5.681, 10.029], [6.012, 7.105, 9.9], [8.016, 5.681, 10.029], [2.002, 7.105, 9.9], [6.013, 1.455, 10.184], [2.004, 1.454, 10.184], [6.009, 8.6, 11.81], [2.0, 8.6, 11.81], [4.005, 10.004, 12.006], [8.014, 10.004, 12.006], [4.008, 4.655, 12.405], [-0.001, 4.655, 12.405], [6.011, 1.782, 12.786], [2.001, 1.782, 12.786], [6.011, 6.441, 13.356], [2.002, 6.441, 13.356], [4.006, 0.385, 13.55], [-0.004, 0.385, 13.55], [4.005, 2.862, 13.851], [-0.005, 2.862, 13.851], [4.006, 5.443, 14.698], [-0.004, 5.443, 14.698], [2.001, 10.618, 14.739], [6.01, 10.618, 14.739], [6.009, 3.817, 15.254], [2.0, 3.817, 15.253], [4.004, 7.927, 15.476], [-0.006, 7.927, 15.476], [4.005, 1.282, 15.94], [-0.005, 1.282, 15.94], [6.011, 6.34, 16.108], [2.001, 6.34, 16.108], [6.01, 8.983, 16.645], [2.001, 8.983, 16.645], [6.01, 11.557, 17.296], [2.001, 11.557, 17.296], [-0.002, 5.335, 17.409], [4.008, 5.335, 17.409], [4.006, 9.991, 17.929], [-0.004, 9.991, 17.929], [6.011, 2.722, 18.041], [2.001, 2.722, 18.041], [2.001, 7.35, 18.558], [6.011, 7.35, 18.558], [4.007, 1.156, 18.69], [-0.003, 1.156, 18.69], [4.006, 3.737, 19.308], [-0.004, 3.737, 19.308], [4.006, 6.312, 19.909], [-0.004, 6.312, 19.909], [6.012, 11.452, 20.055], [2.002, 11.452, 20.055], [2.001, 4.752, 20.572], [6.011, 4.752, 20.572], [4.007, 8.829, 20.68], [-0.003, 8.829, 20.68], [-0.003, 2.122, 21.193], [4.006, 2.122, 21.193], [2.002, 7.278, 21.312], [6.012, 7.278, 21.312], [2.002, 9.814, 21.994], [6.012, 9.813, 21.994]]}, "structure_relaxed_in_r2scan": {"lattice_angstrom": [[8.019, 0.0, 0.0], [0.0, 11.341, 0.0], [-0.011, -2.41, 40.54]], "species": ["Ni", "Ni", "Sn", "Sn", "Sn", "Sn", "Sn", "Sn", "Sn", "Sn", "Ni", "Ni", "Ni", "Ni", "Ni", "Ni", "Sn", "Sn", "As", "As", "Ga", "Ga", "Ga", "Ga", "As", "As", "Ga", "Ga", "As", "As", "As", "As", "Ga", "Ga", "As", "As", "Ga", "Ga", "As", "As", "Ga", "Ga", "Ga", "Ga", "Ga", "Ga", "As", "As", "As", "As", "Ga", "As", "Ga", "As", "Ga", "As", "Ga", "As", "Ga", "As", "Ga", "As", "Ga", "As", "Ga", "As", "Ga", "As", "Ga", "As", "Ga", "As", "Ga", "As", "Ga", "As", "Ga", "As", "Ga", "As", "Ga", "As", "Ga", "As", "Ga", "As", "Ga", "As", "Ga", "As", "Ga", "As", "Ga", "As", "Ga", "As", "Ga", "As", "Ga", "As", "Ga", "As", "Ga", "As", "Ga", "As", "As", "As", "As", "As", "Ga", "Ga", "Ga", "Ga", "Ga", "Ga", "Ga", "As", "Ga", "As", "As", "As", "Ga", "Ga", "As", "As", "As", "As", "Ga", "Ga", "Sn", "Sn", "Ni", "Ni", "Ni", "Ni", "Ni", "Ni", "Sn", "Sn", "Sn", "Sn", "Sn", "Sn", "Sn", "Sn", "Ni", "Ni", "Ni", "Ni", "Ni", "Ni", "Sn", "Sn", "Sn", "Sn", "Sn", "Sn", "Sn", "Sn", "Ni", "Ni", "Ni", "Ni", "Ni", "Ni", "Sn", "Sn", "Sn", "Sn", "Sn", "Sn", "Sn", "Sn", "Ni", "Ni", "Ni", "Ni"], "cartesian_positions_angstrom": [[2.012, 3.476, -18.03], [6.022, 3.476, -18.03], [8.026, 8.608, -17.932], [4.017, 8.608, -17.932], [8.027, 1.936, -17.384], [4.017, 1.936, -17.384], [6.021, 6.025, -17.218], [2.011, 6.025, -17.218], [2.013, 10.565, -16.587], [6.022, 10.565, -16.587], [4.016, 4.416, -16.605], [0.007, 4.416, -16.605], [8.025, 6.998, -15.8], [4.016, 6.998, -15.8], [0.008, 9.377, -15.503], [4.017, 9.377, -15.503], [6.022, 3.522, -15.299], [2.012, 3.522, -15.299], [2.011, 7.958, -14.672], [6.02, 7.958, -14.672], [8.029, 5.268, -14.267], [4.02, 5.268, -14.267], [4.016, 11.233, -14.068], [8.025, 11.233, -14.069], [2.011, 1.335, -13.864], [6.02, 1.335, -13.864], [2.009, 8.5, -12.192], [6.019, 8.5, -12.192], [4.014, 4.249, -12.022], [8.024, 4.249, -12.022], [4.014, 9.904, -11.994], [8.024, 9.904, -11.995], [2.009, 2.808, -11.9], [6.019, 2.808, -11.9], [2.008, 7.105, -10.125], [6.018, 7.105, -10.125], [4.013, 5.706, -10.044], [8.023, 5.706, -10.044], [6.018, 1.385, -9.938], [2.008, 1.385, -9.938], [8.023, 11.31, -9.989], [4.013, 11.31, -9.989], [2.007, 8.48, -8.056], [6.017, 8.48, -8.056], [6.016, 2.857, -7.992], [2.006, 2.857, -7.992], [8.021, 4.274, -8.036], [4.011, 4.274, -8.036], [4.012, 9.894, -8.001], [0.002, 9.894, -8.001], [0.0, 0.0, -6.015], [6.015, 7.088, -6.015], [0.0, 5.671, -6.015], [6.015, 1.418, -6.015], [4.01, 0.0, -6.015], [2.005, 7.088, -6.015], [4.01, 5.671, -6.015], [2.005, 1.418, -6.015], [2.005, 2.835, -4.01], [0.0, 9.924, -4.01], [2.005, 8.506, -4.01], [0.0, 4.253, -4.01], [6.015, 2.835, -4.01], [4.01, 9.924, -4.01], [6.015, 8.506, -4.01], [4.01, 4.253, -4.01], [4.01, 5.671, -2.005], [2.005, 1.418, -2.005], [4.01, 11.341, -2.005], [2.005, 7.088, -2.005], [8.019, 5.671, -2.005], [6.015, 1.418, -2.005], [8.019, 11.341, -2.005], [6.015, 7.088, -2.005], [6.015, 8.506, 0.0], [4.01, 4.253, 0.0], [6.015, 2.835, 0.0], [4.01, 9.924, 0.0], [2.005, 8.506, 0.0], [0.0, 4.253, 0.0], [2.005, 2.835, 0.0], [0.0, 9.924, 0.0], [0.0, 0.0, 2.005], [6.015, 7.088, 2.005], [0.0, 5.671, 2.005], [6.015, 1.418, 2.005], [4.01, 0.0, 2.005], [2.005, 7.088, 2.005], [4.01, 5.671, 2.005], [2.005, 1.418, 2.005], [2.005, 2.835, 4.01], [0.0, 9.924, 4.01], [2.005, 8.506, 4.01], [0.0, 4.253, 4.01], [6.015, 2.835, 4.01], [4.01, 9.924, 4.01], [6.015, 8.506, 4.01], [4.01, 4.253, 4.01], [4.01, 5.671, 6.015], [2.005, 1.418, 6.015], [4.01, 0.0, 6.015], [2.005, 7.088, 6.015], [0.0, 5.671, 6.015], [6.015, 1.418, 6.015], [0.0, 0.0, 6.015], [6.015, 7.088, 6.015], [4.008, 9.954, 8.0], [-0.002, 9.954, 8.0], [4.008, 4.234, 8.052], [8.018, 4.234, 8.052], [6.013, 8.565, 7.934], [2.003, 8.565, 7.934], [6.013, 2.81, 8.094], [2.003, 2.809, 8.094], [4.008, 11.431, 9.964], [-0.002, 11.431, 9.964], [4.007, 5.713, 10.011], [6.012, 7.129, 9.894], [8.017, 5.714, 10.011], [2.002, 7.129, 9.894], [6.012, 1.488, 10.172], [2.003, 1.488, 10.172], [6.011, 8.617, 11.836], [2.002, 8.616, 11.836], [4.007, 10.022, 11.972], [8.016, 10.022, 11.972], [4.008, 4.63, 12.38], [-0.002, 4.63, 12.38], [6.011, 1.76, 12.788], [2.001, 1.76, 12.788], [6.011, 6.432, 13.332], [2.001, 6.432, 13.332], [4.006, 0.371, 13.556], [-0.004, 0.371, 13.556], [4.006, 2.865, 13.882], [-0.004, 2.865, 13.882], [4.005, 5.443, 14.646], [-0.004, 5.443, 14.646], [2.001, 10.603, 14.763], [6.011, 10.603, 14.763], [6.011, 3.813, 15.245], [2.001, 3.813, 15.245], [4.006, 7.921, 15.483], [-0.004, 7.921, 15.483], [4.006, 1.233, 15.945], [-0.004, 1.233, 15.945], [6.01, 6.341, 16.115], [2.001, 6.341, 16.115], [6.01, 8.953, 16.666], [2.001, 8.953, 16.666], [6.01, 11.508, 17.34], [2.001, 11.508, 17.34], [-0.004, 5.33, 17.423], [4.006, 5.33, 17.423], [4.006, 9.965, 17.974], [-0.004, 9.965, 17.974], [6.011, 2.734, 17.998], [2.001, 2.734, 17.998], [2.001, 7.306, 18.575], [6.011, 7.306, 18.575], [4.006, 1.186, 18.67], [-0.004, 1.186, 18.67], [4.006, 3.719, 19.316], [-0.004, 3.719, 19.316], [4.006, 6.258, 19.954], [-0.004, 6.258, 19.954], [6.011, 11.438, 20.055], [2.001, 11.438, 20.055], [2.001, 4.726, 20.607], [6.011, 4.726, 20.606], [4.006, 8.803, 20.659], [-0.004, 8.803, 20.659], [-0.004, 2.085, 21.19], [4.006, 2.085, 21.19], [2.001, 7.288, 21.333], [6.011, 7.288, 21.333], [2.001, 9.795, 22.013], [6.011, 9.795, 22.013]]}}, {"contact_face": "(31-1)", "contact_strains_percent": [2.5, -4.2], "area_angstrom2": 91.0, "formula": "As56Ga56Ni28Sn40", "electron_barrier_eV": 0.86, "hole_barrier_eV": 0.36, "interface_energy_J_per_m2": 0.9, "k_mesh": [4, 2, 1], "largest_force_eV_per_angstrom": 0.029, "relaxation_settled": true, "thickest_mixed_layer_angstrom": 0.0, "contact_atoms": 68, "contact_atoms_over_3.6_angstrom_from_the_semiconductors": 52, "structure_from_the_learned_potential": {"lattice_angstrom": [[4.01, 5.671, 0.0], [-12.029, 5.671, 0.0], [2.701, -0.528, 42.327]], "species": ["Sn", "Sn", "Sn", "Sn", "Ni", "Ni", "Ni", "Ni", "Ni", "Ni", "Sn", "Sn", "Sn", "Sn", "Ni", "Sn", "Sn", "Ni", "Sn", "Sn", "As", "Ga", "As", "Ga", "As", "As", "Ga", "Ga", "Ga", "As", "Ga", "Ga", "Ga", "As", "As", "As", "As", "As", "As", "As", "Ga", "Ga", "Ga", "Ga", "Ga", "Ga", "Ga", "Ga", "As", "As", "As", "As", "Ga", "As", "Ga", "As", "Ga", "As", "Ga", "As", "Ga", "As", "Ga", "As", "Ga", "As", "Ga", "As", "Ga", "As", "Ga", "As", "Ga", "As", "Ga", "As", "Ga", "As", "Ga", "As", "Ga", "As", "Ga", "As", "Ga", "As", "Ga", "As", "Ga", "As", "Ga", "As", "Ga", "As", "Ga", "As", "Ga", "As", "Ga", "As", "Ga", "As", "Ga", "As", "Ga", "As", "Ga", "As", "As", "As", "As", "As", "Ga", "Ga", "Ga", "Ga", "Ga", "Ga", "Ga", "Ga", "As", "As", "As", "As", "As", "Ga", "As", "Ga", "As", "As", "Ga", "Ga", "Sn", "Sn", "Sn", "Ni", "Ni", "Sn", "Sn", "Sn", "Sn", "Sn", "Ni", "Ni", "Ni", "Ni", "Ni", "Ni", "Sn", "Sn", "Sn", "Sn", "Sn", "Sn", "Ni", "Ni", "Sn", "Sn", "Ni", "Ni", "Sn", "Sn", "Ni", "Ni", "Sn", "Sn", "Sn", "Sn", "Ni", "Ni", "Sn", "Sn", "Ni", "Ni", "Sn", "Sn", "Ni", "Ni", "Sn", "Sn"], "cartesian_positions_angstrom": [[-3.648, 2.803, -19.263], [-9.598, 5.587, -19.082], [0.468, 4.928, -19.013], [-5.595, 7.822, -18.93], [-4.159, 5.369, -18.999], [-10.196, 8.198, -19.004], [-5.891, 3.595, -18.0], [0.172, 0.748, -17.978], [-3.605, 7.451, -17.484], [2.469, 4.505, -17.454], [-8.222, 7.655, -17.319], [-2.146, 4.607, -17.286], [-2.033, 1.365, -16.788], [-8.058, 4.194, -16.544], [0.163, 5.205, -16.454], [-4.934, 5.455, -16.489], [-1.272, 7.416, -16.389], [-5.894, 8.031, -16.366], [0.932, 2.744, -16.36], [-7.313, 10.271, -16.199], [-6.063, 7.289, -14.137], [-7.975, 5.719, -14.162], [-10.016, 7.181, -14.094], [0.04, 5.503, -14.09], [-1.974, 1.337, -14.035], [-1.968, 6.993, -13.871], [-4.11, 5.79, -13.925], [-7.948, 11.37, -13.843], [-1.985, 2.826, -12.07], [-8.026, 4.311, -12.102], [-6.001, 8.543, -12.032], [-10.005, 8.495, -12.021], [-2.03, 8.552, -12.006], [0.023, 4.203, -12.028], [-4.01, 4.236, -12.049], [-8.008, 9.91, -11.935], [-5.996, 7.087, -10.043], [-2.016, 1.42, -10.038], [-2.009, 7.092, -10.024], [-10.013, 7.08, -10.015], [-0.004, 5.665, -10.046], [-8.007, 5.671, -10.05], [-4.0, 5.659, -10.036], [-8.022, 11.358, -9.976], [-6.003, 8.501, -8.028], [-2.009, 2.834, -8.025], [-10.023, 8.507, -8.019], [-2.004, 8.502, -8.017], [-0.002, 4.253, -8.026], [-8.012, 4.257, -8.031], [-4.01, 4.252, -8.021], [-8.015, 9.917, -7.999], [-8.019, 5.671, -6.015], [-6.015, 7.088, -6.015], [-4.01, 5.671, -6.015], [-2.005, 7.088, -6.015], [0.0, 0.0, -6.015], [-10.024, 7.088, -6.015], [0.0, 5.671, -6.015], [-2.005, 1.418, -6.015], [-6.015, 8.506, -4.01], [-8.019, 4.253, -4.01], [-6.015, 2.835, -4.01], [-4.01, 4.253, -4.01], [2.005, 2.835, -4.01], [-8.019, 9.924, -4.01], [-2.005, 2.835, -4.01], [0.0, 4.253, -4.01], [-8.019, 5.671, -2.005], [-6.015, 7.088, -2.005], [-4.01, 5.671, -2.005], [-2.005, 7.088, -2.005], [-12.029, 5.671, -2.005], [-10.024, 7.088, -2.005], [0.0, 5.671, -2.005], [-2.005, 1.418, -2.005], [-6.015, 8.506, 0.0], [-8.019, 4.253, 0.0], [-6.015, 2.835, 0.0], [-4.01, 4.253, 0.0], [2.005, 2.835, 0.0], [-8.019, 9.924, 0.0], [-2.005, 2.835, 0.0], [0.0, 4.253, 0.0], [-8.019, 5.671, 2.005], [-6.015, 7.088, 2.005], [-4.01, 5.671, 2.005], [-2.005, 7.088, 2.005], [0.0, 0.0, 2.005], [-10.024, 7.088, 2.005], [0.0, 5.671, 2.005], [-2.005, 1.418, 2.005], [-6.015, 8.506, 4.01], [-8.019, 4.253, 4.01], [-6.015, 2.835, 4.01], [-4.01, 4.253, 4.01], [-10.024, 8.506, 4.01], [-8.019, 9.924, 4.01], [-2.005, 2.835, 4.01], [0.0, 4.253, 4.01], [-8.019, 5.671, 6.015], [-6.015, 7.088, 6.015], [-4.01, 5.671, 6.015], [-2.005, 7.088, 6.015], [0.0, 0.0, 6.015], [-10.024, 7.088, 6.015], [0.0, 5.671, 6.015], [-2.005, 1.418, 6.015], [0.009, 4.228, 7.986], [-4.024, 4.251, 8.031], [-8.031, 4.266, 8.034], [-8.009, 9.939, 8.043], [-2.02, 2.846, 8.009], [-6.009, 8.503, 8.015], [-2.026, 8.51, 8.028], [-9.999, 8.502, 8.032], [-0.026, 5.704, 9.922], [-8.043, 11.414, 10.034], [-8.013, 5.686, 10.057], [-3.986, 5.607, 10.09], [-5.988, 7.045, 9.995], [-2.045, 1.437, 10.012], [-2.018, 7.064, 10.018], [-10.019, 7.107, 10.068], [-0.046, 4.275, 11.87], [-6.069, 8.604, 11.832], [-7.963, 4.171, 11.976], [-9.998, 8.635, 11.985], [-4.043, 4.207, 12.119], [-8.018, 10.077, 12.066], [-1.996, 2.793, 12.049], [-1.974, 8.252, 12.166], [-0.709, 5.248, 14.249], [-1.076, 1.491, 14.32], [-6.835, 7.868, 14.283], [-8.198, 10.366, 14.385], [-2.14, 7.423, 14.4], [-6.972, 4.225, 14.52], [-3.947, 5.608, 14.563], [-10.026, 8.454, 14.728], [-9.869, 4.891, 15.292], [-3.849, 2.264, 15.315], [-4.496, 8.05, 15.441], [1.545, 5.296, 15.458], [-6.145, 6.149, 15.983], [-0.179, 3.411, 15.992], [-1.854, 1.616, 16.966], [-7.896, 4.407, 17.021], [-8.492, 10.512, 16.933], [-2.494, 7.64, 16.976], [-8.468, 7.001, 17.109], [-2.421, 4.183, 17.193], [-5.634, 8.203, 17.706], [0.404, 5.42, 17.72], [-4.169, 2.351, 18.018], [-10.186, 5.171, 17.993], [0.517, 1.883, 17.932], [-5.504, 4.697, 17.986], [-7.861, 8.916, 18.79], [-1.838, 6.1, 18.838], [-2.151, 1.88, 19.589], [-8.172, 4.716, 19.616], [-9.543, 7.066, 19.659], [-3.525, 4.241, 19.691], [-4.092, 6.854, 19.912], [1.917, 4.003, 19.881], [-7.271, 10.903, 20.404], [-1.247, 8.088, 20.439], [-5.831, 5.026, 20.653], [0.187, 2.179, 20.615], [-1.181, 4.543, 20.707], [-7.207, 7.377, 20.711], [2.506, 5.99, 21.479], [-3.496, 8.847, 21.515], [-3.854, 4.564, 22.373], [-9.864, 7.356, 22.339], [0.832, 4.06, 22.308], [-5.197, 6.921, 22.313], [-5.723, 9.542, 22.61], [0.258, 6.679, 22.594]]}, "structure_relaxed_in_r2scan": {"lattice_angstrom": [[4.01, 5.671, 0.0], [-12.029, 5.671, 0.0], [2.731, -0.546, 42.37]], "species": ["Sn", "Sn", "Sn", "Sn", "Ni", "Ni", "Ni", "Ni", "Ni", "Ni", "Sn", "Sn", "Sn", "Sn", "Ni", "Sn", "Sn", "Ni", "Sn", "Sn", "As", "Ga", "As", "Ga", "As", "As", "Ga", "Ga", "Ga", "As", "Ga", "Ga", "Ga", "As", "As", "As", "As", "As", "As", "As", "Ga", "Ga", "Ga", "Ga", "Ga", "Ga", "Ga", "Ga", "As", "As", "As", "As", "Ga", "As", "Ga", "As", "Ga", "As", "Ga", "As", "Ga", "As", "Ga", "As", "Ga", "As", "Ga", "As", "Ga", "As", "Ga", "As", "Ga", "As", "Ga", "As", "Ga", "As", "Ga", "As", "Ga", "As", "Ga", "As", "Ga", "As", "Ga", "As", "Ga", "As", "Ga", "As", "Ga", "As", "Ga", "As", "Ga", "As", "Ga", "As", "Ga", "As", "Ga", "As", "Ga", "As", "Ga", "As", "As", "As", "As", "As", "Ga", "Ga", "Ga", "Ga", "Ga", "Ga", "Ga", "Ga", "As", "As", "As", "As", "As", "Ga", "As", "Ga", "As", "As", "Ga", "Ga", "Sn", "Sn", "Sn", "Ni", "Ni", "Sn", "Sn", "Sn", "Sn", "Sn", "Ni", "Ni", "Ni", "Ni", "Ni", "Ni", "Sn", "Sn", "Sn", "Sn", "Sn", "Sn", "Ni", "Ni", "Sn", "Sn", "Ni", "Ni", "Sn", "Sn", "Ni", "Ni", "Sn", "Sn", "Sn", "Sn", "Ni", "Ni", "Sn", "Sn", "Ni", "Ni", "Sn", "Sn", "Ni", "Ni", "Sn", "Sn"], "cartesian_positions_angstrom": [[-3.65, 2.825, -19.286], [-9.593, 5.596, -19.111], [0.458, 4.925, -19.029], [-5.607, 7.812, -18.94], [-4.191, 5.372, -19.005], [-10.225, 8.203, -18.962], [-5.921, 3.587, -18.033], [0.173, 0.74, -17.99], [-3.609, 7.453, -17.487], [2.459, 4.534, -17.455], [-8.216, 7.618, -17.334], [-2.161, 4.599, -17.269], [-2.018, 1.368, -16.724], [-8.054, 4.206, -16.52], [0.175, 5.198, -16.469], [-4.941, 5.405, -16.48], [-1.247, 7.453, -16.398], [-5.88, 8.03, -16.355], [0.947, 2.744, -16.342], [-7.322, 10.258, -16.203], [-6.041, 7.298, -14.121], [-7.96, 5.723, -14.16], [-10.016, 7.183, -14.081], [0.05, 5.49, -14.092], [-1.972, 1.315, -13.994], [-1.951, 6.986, -13.885], [-4.101, 5.775, -13.942], [-7.944, 11.344, -13.841], [-1.983, 2.829, -12.047], [-8.024, 4.314, -12.089], [-6.002, 8.549, -12.017], [-9.998, 8.496, -12.006], [-2.022, 8.557, -12.006], [0.025, 4.204, -12.02], [-4.0, 4.242, -12.035], [-8.007, 9.912, -11.907], [-5.992, 7.088, -10.043], [-2.014, 1.424, -10.031], [-2.006, 7.097, -10.032], [-10.007, 7.078, -10.011], [-0.003, 5.671, -10.042], [-8.002, 5.671, -10.04], [-3.998, 5.66, -10.027], [-8.023, 11.367, -9.962], [-6.002, 8.499, -8.027], [-2.01, 2.836, -8.019], [-10.023, 8.508, -8.017], [-2.003, 8.501, -8.016], [-0.002, 4.258, -8.028], [-8.01, 4.256, -8.029], [-4.009, 4.255, -8.017], [-8.012, 9.918, -7.997], [-8.019, 5.671, -6.015], [-6.015, 7.088, -6.015], [-4.01, 5.671, -6.015], [-2.005, 7.088, -6.015], [0.0, 0.0, -6.015], [-10.024, 7.088, -6.015], [0.0, 5.671, -6.015], [-2.005, 1.418, -6.015], [-6.015, 8.506, -4.01], [-8.019, 4.253, -4.01], [-6.015, 2.835, -4.01], [-4.01, 4.253, -4.01], [2.005, 2.835, -4.01], [-8.019, 9.924, -4.01], [-2.005, 2.835, -4.01], [0.0, 4.253, -4.01], [-8.019, 5.671, -2.005], [-6.015, 7.088, -2.005], [-4.01, 5.671, -2.005], [-2.005, 7.088, -2.005], [-12.029, 5.671, -2.005], [-10.024, 7.088, -2.005], [0.0, 5.671, -2.005], [-2.005, 1.418, -2.005], [-6.015, 8.506, 0.0], [-8.019, 4.253, 0.0], [-6.015, 2.835, 0.0], [-4.01, 4.253, 0.0], [2.005, 2.835, 0.0], [-8.019, 9.924, 0.0], [-2.005, 2.835, 0.0], [0.0, 4.253, 0.0], [-8.019, 5.671, 2.005], [-6.015, 7.088, 2.005], [-4.01, 5.671, 2.005], [-2.005, 7.088, 2.005], [0.0, 0.0, 2.005], [-10.024, 7.088, 2.005], [0.0, 5.671, 2.005], [-2.005, 1.418, 2.005], [-6.015, 8.506, 4.01], [-8.019, 4.253, 4.01], [-6.015, 2.835, 4.01], [-4.01, 4.253, 4.01], [-10.024, 8.506, 4.01], [-8.019, 9.924, 4.01], [-2.005, 2.835, 4.01], [0.0, 4.253, 4.01], [-8.019, 5.671, 6.015], [-6.015, 7.088, 6.015], [-4.01, 5.671, 6.015], [-2.005, 7.088, 6.015], [0.0, 0.0, 6.015], [-10.024, 7.088, 6.015], [0.0, 5.671, 6.015], [-2.005, 1.418, 6.015], [0.011, 4.232, 7.978], [-4.028, 4.255, 8.018], [-8.031, 4.275, 8.03], [-8.01, 9.95, 8.042], [-2.022, 2.859, 7.996], [-6.013, 8.516, 8.006], [-2.03, 8.515, 8.023], [-9.999, 8.51, 8.024], [-0.019, 5.716, 9.902], [-8.043, 11.432, 10.017], [-8.012, 5.702, 10.041], [-3.997, 5.62, 10.058], [-5.99, 7.067, 9.977], [-2.043, 1.455, 9.986], [-2.019, 7.062, 10.002], [-10.018, 7.122, 10.052], [-0.052, 4.29, 11.858], [-6.077, 8.615, 11.842], [-7.951, 4.171, 11.941], [-10.001, 8.647, 11.986], [-4.056, 4.208, 12.076], [-8.027, 10.1, 12.043], [-1.998, 2.78, 12.058], [-1.985, 8.26, 12.146], [-0.712, 5.241, 14.241], [-1.084, 1.493, 14.315], [-6.829, 7.82, 14.278], [-8.215, 10.371, 14.377], [-2.162, 7.418, 14.395], [-6.996, 4.235, 14.493], [-3.974, 5.608, 14.494], [-10.027, 8.403, 14.721], [-9.885, 4.907, 15.293], [-3.854, 2.281, 15.317], [-4.493, 8.019, 15.436], [1.544, 5.255, 15.468], [-6.151, 6.13, 16.01], [-0.192, 3.412, 16.003], [-1.843, 1.602, 16.954], [-7.874, 4.384, 16.997], [-8.486, 10.509, 16.947], [-2.496, 7.638, 16.988], [-8.487, 6.981, 17.125], [-2.434, 4.162, 17.207], [-5.633, 8.176, 17.701], [0.412, 5.415, 17.727], [-4.185, 2.319, 18.055], [-10.186, 5.117, 18.029], [0.523, 1.884, 17.945], [-5.495, 4.702, 18.004], [-7.856, 8.902, 18.817], [-1.832, 6.092, 18.854], [-2.137, 1.865, 19.603], [-8.161, 4.691, 19.622], [-9.523, 7.068, 19.66], [-3.507, 4.255, 19.694], [-4.096, 6.849, 19.932], [1.914, 3.984, 19.896], [-7.25, 10.888, 20.427], [-1.229, 8.074, 20.461], [-5.828, 4.986, 20.688], [0.198, 2.136, 20.649], [-1.176, 4.541, 20.735], [-7.2, 7.363, 20.75], [2.517, 5.969, 21.5], [-3.493, 8.832, 21.541], [-3.849, 4.549, 22.39], [-9.849, 7.316, 22.376], [0.862, 4.065, 22.314], [-5.175, 6.935, 22.328], [-5.715, 9.539, 22.649], [0.272, 6.656, 22.624]]}}, {"contact_face": "(11-1)", "contact_strains_percent": [1.6, -4.4], "area_angstrom2": 113.7, "formula": "As65Ga65Ni38Sn54", "electron_barrier_eV": 0.73, "hole_barrier_eV": 0.49, "interface_energy_J_per_m2": 0.92, "rough_electron_barriers_at_the_semiconductors_upper_and_lower_faces_from_the_field_in_its_middle_eV": [0.67, 0.8], "k_mesh": [4, 2, 1], "largest_force_eV_per_angstrom": 0.079, "relaxation_settled": true, "thickest_mixed_layer_angstrom": 0.0, "contact_atoms": 92, "contact_atoms_over_3.6_angstrom_from_the_semiconductors": 65, "structure_from_the_learned_potential": {"lattice_angstrom": [[4.01, 5.671, 0.0], [-12.029, 11.341, 0.0], [1.024, 1.12, 40.816]], "species": ["Sn", "Sn", "Sn", "Sn", "Sn", "Sn", "Sn", "Sn", "Sn", "Ni", "Ni", "Ni", "Ni", "Ni", "Ni", "Ni", "Ni", "Ni", "Sn", "Sn", "Sn", "Sn", "Sn", "Sn", "Ga", "Ga", "As", "As", "As", "Ga", "Ga", "Ga", "As", "As", "As", "As", "Ga", "As", "Ga", "As", "As", "Ga", "Ga", "Ga", "Ga", "Ga", "Ga", "Ga", "Ga", "As", "As", "As", "As", "As", "Ga", "As", "Ga", "As", "Ga", "As", "Ga", "As", "Ga", "As", "Ga", "As", "Ga", "As", "Ga", "As", "Ga", "As", "Ga", "As", "Ga", "As", "Ga", "As", "Ga", "As", "Ga", "As", "Ga", "As", "Ga", "As", "Ga", "As", "Ga", "As", "Ga", "As", "Ga", "As", "Ga", "As", "Ga", "As", "Ga", "As", "Ga", "As", "Ga", "As", "Ga", "As", "Ga", "As", "Ga", "As", "Ga", "As", "Ga", "As", "Ga", "As", "Ga", "As", "Ga", "As", "Ga", "As", "Ga", "As", "As", "As", "As", "As", "As", "Ga", "Ga", "Ga", "Ga", "Ga", "Ga", "Ga", "Ga", "Ga", "Ga", "As", "As", "As", "As", "As", "Ga", "Ga", "As", "As", "Ga", "As", "As", "As", "Ga", "Ga", "Ni", "Ni", "Sn", "Sn", "Sn", "Sn", "Sn", "Sn", "Sn", "Sn", "Sn", "Sn", "Sn", "Sn", "Ni", "Ni", "Ni", "Ni", "Ni", "Ni", "Ni", "Ni", "Ni", "Sn", "Sn", "Sn", "Sn", "Sn", "Sn", "Sn", "Sn", "Sn", "Sn", "Sn", "Sn", "Ni", "Ni", "Ni", "Ni", "Ni", "Ni", "Ni", "Ni", "Ni", "Sn", "Sn", "Sn", "Sn", "Sn", "Sn", "Sn", "Sn", "Sn", "Sn", "Sn", "Sn", "Ni", "Ni", "Ni", "Ni", "Ni", "Ni", "Ni", "Ni", "Ni", "Sn", "Sn", "Sn"], "cartesian_positions_angstrom": [[1.633, 5.669, -16.882], [-7.709, 11.363, -16.877], [-5.027, 5.714, -16.815], [-6.115, 15.297, -15.994], [-0.798, 3.899, -15.955], [-3.413, 9.616, -15.931], [0.23, 8.571, -15.603], [-9.057, 14.263, -15.595], [-6.466, 8.663, -15.579], [-8.345, 16.754, -15.384], [-5.604, 11.068, -15.393], [-2.955, 5.377, -15.288], [-4.795, 13.518, -14.795], [0.632, 2.165, -14.755], [-2.183, 7.828, -14.646], [-8.155, 10.401, -14.436], [1.226, 4.614, -14.406], [-1.317, 10.304, -14.37], [2.246, 6.982, -14.025], [-7.054, 12.636, -13.995], [-4.488, 7.004, -13.869], [-0.861, 5.975, -13.817], [-3.584, 11.596, -13.754], [-10.419, 11.493, -13.674], [-10.088, 14.211, -12.538], [-2.028, 8.548, -12.306], [-4.058, 4.386, -12.219], [-7.977, 9.727, -12.21], [-7.92, 15.602, -12.04], [-2.091, 2.904, -11.943], [-5.924, 8.397, -11.929], [-6.003, 14.043, -11.903], [-0.036, 4.314, -11.94], [-4.025, 9.935, -11.78], [-10.006, 12.838, -10.245], [-2.009, 7.134, -10.155], [-8.068, 11.273, -10.173], [2.019, 7.116, -9.993], [-3.99, 5.661, -10.065], [-6.036, 12.654, -9.941], [-5.999, 7.048, -9.924], [-7.975, 17.043, -10.043], [-0.007, 5.756, -9.932], [-3.995, 11.339, -9.839], [-9.999, 14.149, -8.098], [-1.99, 8.472, -8.069], [-6.038, 14.184, -8.013], [-1.997, 2.859, -7.995], [-6.039, 8.536, -7.988], [-8.053, 9.945, -8.083], [-4.004, 4.25, -8.045], [-8.019, 15.622, -8.042], [0.017, 4.25, -8.018], [-3.997, 9.879, -7.936], [-8.019, 11.341, -6.015], [-6.015, 12.759, -6.015], [-4.01, 5.671, -6.015], [-2.005, 7.088, -6.015], [-4.01, 11.341, -6.015], [-6.015, 7.088, -6.015], [0.0, 0.0, -6.015], [-10.024, 12.759, -6.015], [0.0, 5.671, -6.015], [2.005, 7.088, -6.015], [-6.015, 14.176, -4.01], [-8.019, 9.924, -4.01], [-2.005, 8.506, -4.01], [-4.01, 4.253, -4.01], [-6.015, 8.506, -4.01], [-4.01, 9.924, -4.01], [2.005, 2.835, -4.01], [-8.019, 15.594, -4.01], [-2.005, 2.835, -4.01], [0.0, 4.253, -4.01], [-8.019, 11.341, -2.005], [-6.015, 12.759, -2.005], [-4.01, 5.671, -2.005], [-2.005, 7.088, -2.005], [-4.01, 11.341, -2.005], [-6.015, 7.088, -2.005], [4.01, 5.671, -2.005], [-10.024, 12.759, -2.005], [0.0, 5.671, -2.005], [2.005, 7.088, -2.005], [-6.015, 14.176, 0.0], [-8.019, 9.924, 0.0], [-2.005, 8.506, 0.0], [-4.01, 4.253, 0.0], [-6.015, 8.506, 0.0], [-4.01, 9.924, 0.0], [2.005, 2.835, 0.0], [-8.019, 15.594, 0.0], [-2.005, 2.835, 0.0], [0.0, 4.253, 0.0], [-8.019, 11.341, 2.005], [-6.015, 12.759, 2.005], [-4.01, 5.671, 2.005], [-2.005, 7.088, 2.005], [-4.01, 11.341, 2.005], [-6.015, 7.088, 2.005], [0.0, 0.0, 2.005], [-10.024, 12.759, 2.005], [0.0, 5.671, 2.005], [2.005, 7.088, 2.005], [-6.015, 14.176, 4.01], [-8.019, 9.924, 4.01], [-2.005, 8.506, 4.01], [-4.01, 4.253, 4.01], [-6.015, 8.506, 4.01], [-4.01, 9.924, 4.01], [2.005, 2.835, 4.01], [-8.019, 15.594, 4.01], [-2.005, 2.835, 4.01], [0.0, 4.253, 4.01], [-8.019, 11.341, 6.015], [-6.015, 12.759, 6.015], [-4.01, 5.671, 6.015], [-2.005, 7.088, 6.015], [-4.01, 11.341, 6.015], [-6.015, 7.088, 6.015], [0.0, 0.0, 6.015], [-10.024, 12.759, 6.015], [0.0, 5.671, 6.015], [2.005, 7.088, 6.015], [0.003, 4.246, 8.001], [-4.031, 9.883, 8.008], [-3.985, 4.264, 8.022], [-8.006, 15.594, 8.03], [-8.031, 9.917, 8.044], [-10.007, 14.186, 8.004], [-1.993, 8.526, 8.015], [-6.04, 8.478, 8.022], [-2.0, 2.829, 8.028], [-6.013, 14.159, 8.054], [-0.024, 5.717, 9.938], [-3.94, 5.718, 10.002], [-7.985, 17.012, 10.032], [-4.052, 11.195, 10.059], [-8.059, 11.317, 10.07], [-6.061, 6.974, 9.971], [-10.023, 12.788, 10.013], [-6.019, 12.683, 10.075], [-1.982, 7.189, 10.073], [2.03, 7.08, 10.052], [-6.116, 8.404, 11.906], [-10.043, 14.298, 11.93], [-3.862, 4.376, 12.041], [-7.905, 15.571, 12.04], [-1.906, 2.909, 12.002], [0.075, 4.583, 12.124], [-4.111, 9.828, 12.144], [-8.04, 9.966, 12.169], [-1.881, 8.565, 12.181], [-5.839, 13.79, 12.246], [-0.098, 2.683, 13.507], [-10.045, 10.04, 13.608], [-0.485, 6.865, 13.892], [-5.332, 11.529, 14.013], [-9.721, 12.699, 14.041], [-6.353, 6.904, 14.122], [3.542, 5.871, 14.148], [-3.342, 5.988, 14.22], [-8.058, 9.824, 15.17], [-1.524, 9.766, 15.23], [1.174, 4.163, 15.267], [-1.863, 3.086, 15.379], [-7.199, 14.387, 15.506], [-4.443, 8.756, 15.675], [-3.557, 11.209, 15.959], [-10.28, 11.14, 15.968], [-0.941, 5.472, 16.009], [-0.129, 7.964, 16.283], [-6.793, 8.036, 16.382], [-9.483, 13.684, 16.4], [-6.047, 10.617, 16.533], [-3.398, 4.826, 16.643], [-8.745, 16.201, 16.676], [0.174, 1.587, 17.19], [-2.46, 7.225, 17.241], [-5.162, 12.97, 17.15], [-5.539, 6.17, 17.554], [-8.218, 11.833, 17.502], [1.134, 6.195, 17.539], [-6.644, 15.802, 18.37], [-1.301, 4.431, 18.384], [-3.966, 10.167, 18.42], [-0.338, 9.045, 18.693], [-7.011, 9.071, 18.711], [-9.706, 14.725, 18.73], [-3.458, 5.788, 19.191], [-6.126, 11.487, 19.136], [3.216, 5.798, 19.189], [-2.678, 8.319, 19.576], [-5.367, 13.985, 19.55], [-0.027, 2.633, 19.576], [0.744, 5.143, 19.951], [-1.902, 10.828, 19.967], [-8.588, 10.814, 19.931], [1.627, 7.577, 20.424], [-5.03, 7.593, 20.435], [-7.713, 13.255, 20.398], [-4.078, 12.179, 20.721], [-10.769, 12.15, 20.71], [-1.424, 6.475, 20.737], [2.827, 4.792, 21.608], [-3.853, 4.801, 21.633], [-6.512, 10.477, 21.6], [-2.886, 9.364, 21.954], [-9.574, 9.359, 21.926], [-0.236, 3.676, 21.953], [-6.004, 6.126, 22.443], [-8.695, 11.794, 22.385], [0.642, 6.105, 22.43], [-5.244, 8.669, 22.817], [-7.92, 14.324, 22.782], [-2.602, 2.969, 22.796], [-1.809, 5.462, 23.149], [-4.462, 11.148, 23.092], [-11.145, 11.135, 23.108], [-0.91, 7.928, 23.648], [-7.56, 7.949, 23.597], [-10.228, 13.604, 23.609]]}, "structure_relaxed_in_r2scan": {"lattice_angstrom": [[4.01, 5.671, 0.0], [-12.029, 11.341, 0.0], [1.005, 1.136, 40.844]], "species": ["Sn", "Sn", "Sn", "Sn", "Sn", "Sn", "Sn", "Sn", "Sn", "Ni", "Ni", "Ni", "Ni", "Ni", "Ni", "Ni", "Ni", "Ni", "Sn", "Sn", "Sn", "Sn", "Sn", "Sn", "Ga", "Ga", "As", "As", "As", "Ga", "Ga", "Ga", "As", "As", "As", "As", "Ga", "As", "Ga", "As", "As", "Ga", "Ga", "Ga", "Ga", "Ga", "Ga", "Ga", "Ga", "As", "As", "As", "As", "As", "Ga", "As", "Ga", "As", "Ga", "As", "Ga", "As", "Ga", "As", "Ga", "As", "Ga", "As", "Ga", "As", "Ga", "As", "Ga", "As", "Ga", "As", "Ga", "As", "Ga", "As", "Ga", "As", "Ga", "As", "Ga", "As", "Ga", "As", "Ga", "As", "Ga", "As", "Ga", "As", "Ga", "As", "Ga", "As", "Ga", "As", "Ga", "As", "Ga", "As", "Ga", "As", "Ga", "As", "Ga", "As", "Ga", "As", "Ga", "As", "Ga", "As", "Ga", "As", "Ga", "As", "Ga", "As", "Ga", "As", "As", "As", "As", "As", "As", "Ga", "Ga", "Ga", "Ga", "Ga", "Ga", "Ga", "Ga", "Ga", "Ga", "As", "As", "As", "As", "As", "Ga", "Ga", "As", "As", "Ga", "As", "As", "As", "Ga", "Ga", "Ni", "Ni", "Sn", "Sn", "Sn", "Sn", "Sn", "Sn", "Sn", "Sn", "Sn", "Sn", "Sn", "Sn", "Ni", "Ni", "Ni", "Ni", "Ni", "Ni", "Ni", "Ni", "Ni", "Sn", "Sn", "Sn", "Sn", "Sn", "Sn", "Sn", "Sn", "Sn", "Sn", "Sn", "Sn", "Ni", "Ni", "Ni", "Ni", "Ni", "Ni", "Ni", "Ni", "Ni", "Sn", "Sn", "Sn", "Sn", "Sn", "Sn", "Sn", "Sn", "Sn", "Sn", "Sn", "Sn", "Ni", "Ni", "Ni", "Ni", "Ni", "Ni", "Ni", "Ni", "Ni", "Sn", "Sn", "Sn"], "cartesian_positions_angstrom": [[1.64, 5.653, -16.917], [-7.699, 11.349, -16.888], [-5.023, 5.696, -16.809], [-6.11, 15.299, -16.017], [-0.801, 3.895, -15.986], [-3.424, 9.609, -15.934], [0.218, 8.544, -15.609], [-9.048, 14.241, -15.612], [-6.482, 8.645, -15.587], [-8.336, 16.756, -15.442], [-5.609, 11.049, -15.421], [-2.949, 5.369, -15.298], [-4.804, 13.508, -14.845], [0.626, 2.163, -14.802], [-2.194, 7.813, -14.649], [-8.183, 10.384, -14.414], [1.235, 4.581, -14.477], [-1.331, 10.276, -14.371], [2.261, 6.954, -14.04], [-7.056, 12.628, -14.022], [-4.523, 6.992, -13.855], [-0.849, 5.954, -13.837], [-3.624, 11.594, -13.762], [-10.481, 11.476, -13.661], [-10.139, 14.204, -12.544], [-2.038, 8.548, -12.309], [-4.062, 4.379, -12.222], [-7.974, 9.72, -12.178], [-7.948, 15.572, -11.991], [-2.099, 2.884, -11.958], [-5.911, 8.424, -11.919], [-6.007, 14.042, -11.924], [-0.07, 4.322, -11.913], [-4.007, 9.95, -11.749], [-10.001, 12.847, -10.225], [-2.013, 7.155, -10.142], [-8.063, 11.265, -10.165], [2.017, 7.124, -9.97], [-3.992, 5.67, -10.074], [-6.048, 12.672, -9.929], [-5.993, 7.065, -9.91], [-7.976, 17.052, -10.03], [-0.008, 5.764, -9.93], [-4.0, 11.373, -9.826], [-10.0, 14.148, -8.091], [-1.989, 8.484, -8.058], [-6.041, 14.185, -8.004], [-1.997, 2.86, -7.986], [-6.037, 8.541, -7.978], [-8.054, 9.939, -8.06], [-3.999, 4.259, -8.043], [-8.022, 15.625, -8.025], [0.02, 4.251, -8.006], [-3.997, 9.886, -7.931], [-8.019, 11.341, -6.015], [-6.015, 12.759, -6.015], [-4.01, 5.671, -6.015], [-2.005, 7.088, -6.015], [-4.01, 11.341, -6.015], [-6.015, 7.088, -6.015], [0.0, 0.0, -6.015], [-10.024, 12.759, -6.015], [0.0, 5.671, -6.015], [2.005, 7.088, -6.015], [-6.015, 14.176, -4.01], [-8.019, 9.924, -4.01], [-2.005, 8.506, -4.01], [-4.01, 4.253, -4.01], [-6.015, 8.506, -4.01], [-4.01, 9.924, -4.01], [2.005, 2.835, -4.01], [-8.019, 15.594, -4.01], [-2.005, 2.835, -4.01], [0.0, 4.253, -4.01], [-8.019, 11.341, -2.005], [-6.015, 12.759, -2.005], [-4.01, 5.671, -2.005], [-2.005, 7.088, -2.005], [-4.01, 11.341, -2.005], [-6.015, 7.088, -2.005], [4.01, 5.671, -2.005], [-10.024, 12.759, -2.005], [0.0, 5.671, -2.005], [2.005, 7.088, -2.005], [-6.015, 14.176, 0.0], [-8.019, 9.924, 0.0], [-2.005, 8.506, 0.0], [-4.01, 4.253, 0.0], [-6.015, 8.506, 0.0], [-4.01, 9.924, 0.0], [2.005, 2.835, 0.0], [-8.019, 15.594, 0.0], [-2.005, 2.835, 0.0], [0.0, 4.253, 0.0], [-8.019, 11.341, 2.005], [-6.015, 12.759, 2.005], [-4.01, 5.671, 2.005], [-2.005, 7.088, 2.005], [-4.01, 11.341, 2.005], [-6.015, 7.088, 2.005], [0.0, 0.0, 2.005], [-10.024, 12.759, 2.005], [0.0, 5.671, 2.005], [2.005, 7.088, 2.005], [-6.015, 14.176, 4.01], [-8.019, 9.924, 4.01], [-2.005, 8.506, 4.01], [-4.01, 4.253, 4.01], [-6.015, 8.506, 4.01], [-4.01, 9.924, 4.01], [2.005, 2.835, 4.01], [-8.019, 15.594, 4.01], [-2.005, 2.835, 4.01], [0.0, 4.253, 4.01], [-8.019, 11.341, 6.015], [-6.015, 12.759, 6.015], [-4.01, 5.671, 6.015], [-2.005, 7.088, 6.015], [-4.01, 11.341, 6.015], [-6.015, 7.088, 6.015], [0.0, 0.0, 6.015], [-10.024, 12.759, 6.015], [0.0, 5.671, 6.015], [2.005, 7.088, 6.015], [0.004, 4.244, 7.994], [-4.035, 9.887, 8.0], [-3.984, 4.275, 8.024], [-8.005, 15.599, 8.034], [-8.03, 9.915, 8.039], [-10.006, 14.185, 7.997], [-1.992, 8.537, 8.006], [-6.043, 8.476, 8.011], [-2.002, 2.831, 8.018], [-6.016, 14.157, 8.05], [-0.042, 5.722, 9.926], [-3.944, 5.738, 10.007], [-7.995, 17.02, 10.046], [-4.057, 11.198, 10.06], [-8.065, 11.308, 10.074], [-6.067, 6.973, 9.943], [-10.024, 12.784, 9.99], [-6.028, 12.683, 10.061], [-1.984, 7.216, 10.058], [2.015, 7.08, 10.024], [-6.11, 8.38, 11.898], [-10.058, 14.301, 11.902], [-3.843, 4.396, 12.052], [-7.929, 15.563, 12.049], [-1.909, 2.893, 11.994], [0.08, 4.567, 12.092], [-4.118, 9.806, 12.125], [-8.047, 9.911, 12.131], [-1.866, 8.584, 12.184], [-5.836, 13.777, 12.251], [-0.104, 2.691, 13.511], [-10.05, 10.06, 13.594], [-0.374, 6.902, 13.855], [-5.289, 11.536, 14.011], [-9.693, 12.711, 14.026], [-6.386, 6.911, 14.096], [3.557, 5.888, 14.145], [-3.273, 6.025, 14.247], [-8.032, 9.855, 15.131], [-1.477, 9.782, 15.229], [1.161, 4.159, 15.263], [-1.852, 3.098, 15.413], [-7.203, 14.395, 15.479], [-4.429, 8.735, 15.693], [-3.514, 11.209, 15.965], [-10.273, 11.164, 15.983], [-0.94, 5.525, 15.985], [-0.124, 7.964, 16.331], [-6.796, 8.031, 16.366], [-9.488, 13.686, 16.42], [-6.018, 10.603, 16.533], [-3.384, 4.807, 16.692], [-8.764, 16.198, 16.642], [0.156, 1.59, 17.167], [-2.462, 7.243, 17.238], [-5.17, 12.994, 17.114], [-5.533, 6.171, 17.567], [-8.192, 11.839, 17.501], [1.133, 6.18, 17.56], [-6.634, 15.816, 18.356], [-1.309, 4.45, 18.375], [-3.951, 10.192, 18.412], [-0.344, 9.063, 18.724], [-6.985, 9.072, 18.709], [-9.692, 14.745, 18.737], [-3.468, 5.831, 19.202], [-6.12, 11.525, 19.11], [3.205, 5.835, 19.184], [-2.684, 8.322, 19.593], [-5.36, 13.991, 19.543], [-0.022, 2.644, 19.566], [0.717, 5.107, 19.987], [-1.913, 10.811, 19.992], [-8.58, 10.785, 19.943], [1.611, 7.597, 20.389], [-5.056, 7.604, 20.423], [-7.708, 13.246, 20.382], [-4.091, 12.161, 20.722], [-10.76, 12.14, 20.697], [-1.439, 6.457, 20.754], [2.815, 4.8, 21.603], [-3.872, 4.808, 21.638], [-6.506, 10.475, 21.583], [-2.897, 9.359, 21.975], [-9.563, 9.36, 21.936], [-0.244, 3.671, 21.981], [-6.008, 6.157, 22.448], [-8.684, 11.814, 22.39], [0.628, 6.148, 22.415], [-5.266, 8.66, 22.835], [-7.927, 14.328, 22.773], [-2.628, 2.964, 22.787], [-1.835, 5.427, 23.181], [-4.476, 11.1, 23.106], [-11.145, 11.1, 23.117], [-0.94, 7.927, 23.65], [-7.608, 7.935, 23.58], [-10.238, 13.607, 23.589]]}}, {"contact_face": "(001)", "contact_strains_percent": [-1.1, -6.9], "area_angstrom2": 90.9, "formula": "As56Ga56Ni36Sn48", "electron_barrier_eV": 0.81, "hole_barrier_eV": 0.42, "interface_energy_J_per_m2": 0.81, "rough_electron_barriers_at_the_semiconductors_upper_and_lower_faces_from_the_field_in_its_middle_eV": [0.89, 0.72], "k_mesh": [4, 2, 1], "largest_force_eV_per_angstrom": 0.023, "relaxation_settled": true, "thickest_mixed_layer_angstrom": 0.0, "contact_atoms": 84, "contact_atoms_over_3.6_angstrom_from_the_semiconductors": 60, "structure_from_the_learned_potential": {"lattice_angstrom": [[8.019, 0.0, 0.0], [0.0, 11.341, 0.0], [1.987, 3.73, 44.224]], "species": ["Sn", "Sn", "Sn", "Sn", "Ni", "Ni", "Ni", "Ni", "Sn", "Sn", "Sn", "Sn", "Ni", "Ni", "Ni", "Ni", "Sn", "Sn", "Sn", "Sn", "As", "As", "As", "As", "Ga", "Ga", "Ga", "Ga", "Ga", "Ga", "Ga", "Ga", "As", "As", "As", "As", "As", "As", "As", "As", "Ga", "Ga", "Ga", "Ga", "Ga", "Ga", "Ga", "Ga", "As", "As", "As", "As", "Ga", "As", "Ga", "As", "Ga", "As", "Ga", "As", "Ga", "As", "Ga", "As", "Ga", "As", "Ga", "As", "Ga", "As", "Ga", "As", "Ga", "As", "Ga", "As", "Ga", "As", "Ga", "As", "Ga", "As", "Ga", "As", "Ga", "As", "Ga", "As", "Ga", "As", "Ga", "As", "Ga", "As", "Ga", "As", "Ga", "As", "Ga", "As", "Ga", "As", "Ga", "As", "Ga", "As", "Ga", "As", "As", "As", "As", "As", "Ga", "Ga", "Ga", "Ga", "Ga", "Ga", "Ga", "Ga", "As", "As", "As", "As", "As", "As", "As", "As", "Ga", "Ga", "Ga", "Ga", "Sn", "Sn", "Sn", "Sn", "Ni", "Ni", "Ni", "Ni", "Sn", "Sn", "Sn", "Sn", "Ni", "Ni", "Ni", "Ni", "Sn", "Sn", "Sn", "Sn", "Sn", "Sn", "Sn", "Sn", "Ni", "Ni", "Ni", "Ni", "Ni", "Ni", "Ni", "Ni", "Sn", "Sn", "Sn", "Sn", "Sn", "Sn", "Sn", "Sn", "Ni", "Ni", "Ni", "Ni", "Sn", "Sn", "Sn", "Sn", "Sn", "Sn", "Sn", "Sn", "Ni", "Ni", "Ni", "Ni", "Ni", "Ni", "Ni", "Ni", "Sn", "Sn", "Sn", "Sn"], "cartesian_positions_angstrom": [[2.928, 7.853, -18.946], [6.938, 7.853, -18.946], [1.098, 2.182, -18.946], [5.108, 2.182, -18.946], [2.89, 10.06, -17.858], [6.9, 10.06, -17.858], [1.134, 4.388, -17.857], [5.144, 4.388, -17.857], [0.783, 6.653, -16.961], [4.793, 6.653, -16.961], [3.243, 0.982, -16.961], [7.252, 0.982, -16.961], [2.708, 8.104, -16.271], [6.718, 8.104, -16.271], [1.319, 2.434, -16.272], [5.329, 2.434, -16.272], [4.76, 9.728, -16.064], [0.75, 9.728, -16.064], [7.286, 4.056, -16.063], [3.277, 4.056, -16.063], [2.127, 7.161, -14.152], [6.137, 7.161, -14.152], [1.895, 1.489, -14.152], [5.904, 1.489, -14.152], [7.987, 11.354, -13.951], [3.977, 11.354, -13.951], [0.045, 5.686, -13.953], [4.055, 5.686, -13.953], [5.988, 8.502, -12.073], [1.978, 8.502, -12.073], [6.053, 2.832, -12.076], [2.043, 2.832, -12.076], [7.984, 9.911, -11.999], [3.974, 9.911, -11.999], [0.048, 4.242, -12.0], [4.057, 4.242, -12.0], [6.011, 7.086, -10.05], [2.002, 7.086, -10.05], [6.026, 1.417, -10.05], [2.016, 1.417, -10.05], [4.016, 11.341, -10.006], [0.006, 11.34, -10.006], [8.021, 5.669, -10.006], [4.012, 5.669, -10.006], [2.008, 8.5, -8.031], [6.018, 8.5, -8.031], [6.016, 2.829, -8.031], [2.006, 2.829, -8.031], [4.014, 9.918, -8.011], [8.02, 4.247, -8.011], [0.005, 9.918, -8.011], [4.01, 4.247, -8.011], [0.0, 0.0, -6.015], [6.015, 7.088, -6.015], [0.0, 5.671, -6.015], [6.015, 1.418, -6.015], [4.01, 0.0, -6.015], [2.005, 7.088, -6.015], [4.01, 5.671, -6.015], [2.005, 1.418, -6.015], [2.005, 2.835, -4.01], [0.0, 9.924, -4.01], [2.005, 8.506, -4.01], [0.0, 4.253, -4.01], [6.015, 2.835, -4.01], [4.01, 9.924, -4.01], [6.015, 8.506, -4.01], [4.01, 4.253, -4.01], [4.01, 5.671, -2.005], [2.005, 1.418, -2.005], [4.01, 11.341, -2.005], [2.005, 7.088, -2.005], [8.019, 5.671, -2.005], [6.015, 1.418, -2.005], [8.019, 11.341, -2.005], [6.015, 7.088, -2.005], [6.015, 8.506, 0.0], [4.01, 4.253, 0.0], [6.015, 2.835, 0.0], [4.01, 9.924, 0.0], [2.005, 8.506, 0.0], [0.0, 4.253, 0.0], [2.005, 2.835, 0.0], [0.0, 9.924, 0.0], [0.0, 0.0, 2.005], [6.015, 7.088, 2.005], [0.0, 5.671, 2.005], [6.015, 1.418, 2.005], [4.01, 0.0, 2.005], [2.005, 7.088, 2.005], [4.01, 5.671, 2.005], [2.005, 1.418, 2.005], [2.005, 2.835, 4.01], [0.0, 9.924, 4.01], [2.005, 8.506, 4.01], [0.0, 4.253, 4.01], [6.015, 2.835, 4.01], [4.01, 9.924, 4.01], [6.015, 8.506, 4.01], [4.01, 4.253, 4.01], [4.01, 5.671, 6.015], [2.005, 1.418, 6.015], [4.01, 0.0, 6.015], [2.005, 7.088, 6.015], [0.0, 5.671, 6.015], [6.015, 1.418, 6.015], [0.0, 0.0, 6.015], [6.015, 7.088, 6.015], [4.008, 4.246, 8.002], [8.015, 9.916, 8.002], [-0.001, 4.246, 8.002], [4.005, 9.915, 8.002], [2.007, 2.831, 8.042], [1.996, 8.5, 8.043], [6.017, 2.831, 8.042], [6.006, 8.5, 8.043], [0.041, 11.348, 9.984], [4.051, 11.348, 9.984], [3.962, 5.677, 9.985], [7.972, 5.677, 9.985], [2.047, 1.419, 10.065], [6.057, 1.419, 10.065], [1.956, 7.089, 10.066], [5.965, 7.089, 10.066], [4.077, 9.888, 11.936], [7.936, 4.217, 11.938], [0.068, 9.888, 11.936], [3.927, 4.217, 11.938], [1.799, 2.68, 12.196], [5.809, 2.68, 12.196], [2.191, 8.353, 12.197], [6.201, 8.353, 12.197], [7.278, 11.445, 14.024], [3.268, 11.445, 14.024], [0.723, 5.773, 14.026], [4.733, 5.773, 14.026], [2.689, 7.333, 14.323], [6.699, 7.333, 14.323], [1.298, 1.662, 14.323], [5.307, 1.662, 14.323], [7.244, 3.136, 14.878], [3.234, 3.136, 14.878], [4.763, 8.805, 14.882], [0.754, 8.805, 14.882], [1.084, 11.03, 15.847], [5.094, 11.03, 15.847], [6.914, 5.359, 15.846], [2.904, 5.359, 15.846], [2.913, 7.588, 16.936], [6.923, 7.588, 16.936], [1.071, 1.917, 16.936], [5.081, 1.917, 16.936], [4.965, 5.019, 17.435], [7.041, 10.689, 17.436], [0.955, 5.019, 17.435], [3.031, 10.689, 17.436], [4.984, 9.074, 17.684], [7.023, 3.403, 17.682], [0.974, 9.074, 17.684], [3.013, 3.403, 17.682], [5.009, 3.073, 19.341], [6.998, 8.743, 19.342], [0.999, 3.073, 19.341], [2.988, 8.743, 19.342], [4.991, 7.09, 19.5], [7.016, 1.419, 19.499], [0.981, 7.09, 19.5], [3.006, 1.419, 19.499], [5.001, 10.188, 20.107], [7.007, 4.518, 20.106], [0.991, 10.188, 20.107], [2.997, 4.518, 20.106], [4.999, 1.076, 21.104], [7.009, 6.746, 21.104], [0.989, 1.076, 21.104], [2.999, 6.746, 21.104], [5.002, 3.303, 22.104], [7.006, 8.973, 22.105], [0.992, 3.303, 22.104], [2.996, 8.973, 22.105], [5.015, 6.408, 22.704], [6.993, 0.737, 22.703], [1.005, 6.408, 22.704], [2.983, 0.737, 22.703], [4.992, 10.417, 22.861], [7.017, 4.746, 22.861], [0.982, 10.417, 22.861], [3.007, 4.746, 22.861], [5.019, 4.429, 24.519], [6.99, 10.1, 24.519], [1.009, 4.429, 24.519], [2.981, 10.1, 24.519], [5.055, 8.475, 24.786], [6.954, 2.803, 24.785], [1.045, 8.475, 24.786], [2.944, 2.803, 24.785]]}, "structure_relaxed_in_r2scan": {"lattice_angstrom": [[8.019, 0.0, 0.0], [0.0, 11.341, 0.0], [1.989, 3.698, 44.253]], "species": ["Sn", "Sn", "Sn", "Sn", "Ni", "Ni", "Ni", "Ni", "Sn", "Sn", "Sn", "Sn", "Ni", "Ni", "Ni", "Ni", "Sn", "Sn", "Sn", "Sn", "As", "As", "As", "As", "Ga", "Ga", "Ga", "Ga", "Ga", "Ga", "Ga", "Ga", "As", "As", "As", "As", "As", "As", "As", "As", "Ga", "Ga", "Ga", "Ga", "Ga", "Ga", "Ga", "Ga", "As", "As", "As", "As", "Ga", "As", "Ga", "As", "Ga", "As", "Ga", "As", "Ga", "As", "Ga", "As", "Ga", "As", "Ga", "As", "Ga", "As", "Ga", "As", "Ga", "As", "Ga", "As", "Ga", "As", "Ga", "As", "Ga", "As", "Ga", "As", "Ga", "As", "Ga", "As", "Ga", "As", "Ga", "As", "Ga", "As", "Ga", "As", "Ga", "As", "Ga", "As", "Ga", "As", "Ga", "As", "Ga", "As", "Ga", "As", "As", "As", "As", "As", "Ga", "Ga", "Ga", "Ga", "Ga", "Ga", "Ga", "Ga", "As", "As", "As", "As", "As", "As", "As", "As", "Ga", "Ga", "Ga", "Ga", "Sn", "Sn", "Sn", "Sn", "Ni", "Ni", "Ni", "Ni", "Sn", "Sn", "Sn", "Sn", "Ni", "Ni", "Ni", "Ni", "Sn", "Sn", "Sn", "Sn", "Sn", "Sn", "Sn", "Sn", "Ni", "Ni", "Ni", "Ni", "Ni", "Ni", "Ni", "Ni", "Sn", "Sn", "Sn", "Sn", "Sn", "Sn", "Sn", "Sn", "Ni", "Ni", "Ni", "Ni", "Sn", "Sn", "Sn", "Sn", "Sn", "Sn", "Sn", "Sn", "Ni", "Ni", "Ni", "Ni", "Ni", "Ni", "Ni", "Ni", "Sn", "Sn", "Sn", "Sn"], "cartesian_positions_angstrom": [[2.94, 7.847, -18.956], [6.949, 7.847, -18.956], [1.085, 2.177, -18.956], [5.095, 2.177, -18.956], [2.861, 10.068, -17.858], [6.87, 10.068, -17.858], [1.164, 4.397, -17.857], [5.173, 4.397, -17.857], [0.806, 6.678, -16.982], [4.816, 6.678, -16.982], [3.218, 1.008, -16.982], [7.228, 1.008, -16.982], [2.744, 8.127, -16.257], [6.754, 8.127, -16.257], [1.28, 2.456, -16.256], [5.29, 2.456, -16.256], [4.801, 9.761, -16.093], [0.791, 9.761, -16.093], [7.243, 4.091, -16.093], [3.233, 4.091, -16.093], [2.117, 7.155, -14.145], [6.127, 7.155, -14.146], [1.905, 1.484, -14.145], [5.915, 1.484, -14.145], [8.001, 11.35, -13.957], [3.991, 11.35, -13.957], [0.031, 5.68, -13.957], [4.041, 5.68, -13.957], [5.973, 8.496, -12.06], [1.964, 8.496, -12.06], [6.066, 2.826, -12.06], [2.056, 2.826, -12.06], [7.972, 9.908, -11.992], [3.963, 9.908, -11.992], [0.057, 4.238, -11.992], [4.067, 4.238, -11.992], [6.013, 7.081, -10.042], [2.003, 7.081, -10.042], [6.023, 1.41, -10.042], [2.014, 1.41, -10.042], [4.011, 11.338, -9.999], [0.002, 11.338, -9.999], [8.025, 5.667, -9.999], [4.015, 5.667, -9.999], [2.008, 8.499, -8.026], [6.018, 8.499, -8.026], [6.015, 2.828, -8.026], [2.006, 2.828, -8.026], [4.014, 9.915, -8.01], [8.019, 4.244, -8.01], [0.005, 9.915, -8.01], [4.009, 4.244, -8.01], [0.0, 0.0, -6.015], [6.015, 7.088, -6.015], [0.0, 5.671, -6.015], [6.015, 1.418, -6.015], [4.01, 0.0, -6.015], [2.005, 7.088, -6.015], [4.01, 5.671, -6.015], [2.005, 1.418, -6.015], [2.005, 2.835, -4.01], [0.0, 9.924, -4.01], [2.005, 8.506, -4.01], [0.0, 4.253, -4.01], [6.015, 2.835, -4.01], [4.01, 9.924, -4.01], [6.015, 8.506, -4.01], [4.01, 4.253, -4.01], [4.01, 5.671, -2.005], [2.005, 1.418, -2.005], [4.01, 11.341, -2.005], [2.005, 7.088, -2.005], [8.019, 5.671, -2.005], [6.015, 1.418, -2.005], [8.019, 11.341, -2.005], [6.015, 7.088, -2.005], [6.015, 8.506, 0.0], [4.01, 4.253, 0.0], [6.015, 2.835, 0.0], [4.01, 9.924, 0.0], [2.005, 8.506, 0.0], [0.0, 4.253, 0.0], [2.005, 2.835, 0.0], [0.0, 9.924, 0.0], [0.0, 0.0, 2.005], [6.015, 7.088, 2.005], [0.0, 5.671, 2.005], [6.015, 1.418, 2.005], [4.01, 0.0, 2.005], [2.005, 7.088, 2.005], [4.01, 5.671, 2.005], [2.005, 1.418, 2.005], [2.005, 2.835, 4.01], [0.0, 9.924, 4.01], [2.005, 8.506, 4.01], [0.0, 4.253, 4.01], [6.015, 2.835, 4.01], [4.01, 9.924, 4.01], [6.015, 8.506, 4.01], [4.01, 4.253, 4.01], [4.01, 5.671, 6.015], [2.005, 1.418, 6.015], [4.01, 0.0, 6.015], [2.005, 7.088, 6.015], [0.0, 5.671, 6.015], [6.015, 1.418, 6.015], [0.0, 0.0, 6.015], [6.015, 7.088, 6.015], [4.007, 4.25, 8.003], [8.018, 9.921, 8.003], [-0.003, 4.25, 8.003], [4.009, 9.921, 8.003], [2.008, 2.838, 8.031], [1.998, 8.508, 8.031], [6.017, 2.838, 8.031], [6.008, 8.508, 8.031], [0.042, 11.367, 9.976], [4.051, 11.367, 9.976], [3.962, 5.697, 9.976], [7.972, 5.697, 9.976], [2.05, 1.432, 10.05], [6.06, 1.432, 10.05], [1.954, 7.103, 10.05], [5.964, 7.103, 10.05], [4.043, 9.913, 11.941], [7.976, 4.242, 11.94], [0.033, 9.913, 11.94], [3.966, 4.242, 11.94], [1.831, 2.692, 12.195], [5.841, 2.692, 12.195], [2.168, 8.363, 12.195], [6.177, 8.363, 12.195], [7.253, 11.421, 14.051], [3.243, 11.421, 14.051], [0.753, 5.75, 14.051], [4.763, 5.75, 14.051], [2.718, 7.326, 14.32], [6.728, 7.326, 14.32], [1.278, 1.655, 14.32], [5.288, 1.655, 14.32], [7.231, 3.124, 14.88], [3.222, 3.124, 14.88], [4.783, 8.795, 14.88], [0.774, 8.795, 14.88], [1.106, 11.025, 15.839], [5.116, 11.025, 15.839], [6.899, 5.354, 15.839], [2.889, 5.354, 15.839], [2.92, 7.601, 16.928], [6.93, 7.601, 16.928], [1.074, 1.931, 16.928], [5.083, 1.931, 16.928], [4.96, 5.018, 17.433], [7.054, 10.688, 17.434], [0.95, 5.018, 17.433], [3.045, 10.688, 17.434], [4.994, 9.094, 17.699], [7.019, 3.423, 17.698], [0.985, 9.094, 17.699], [3.009, 3.423, 17.698], [5.009, 3.026, 19.359], [7.004, 8.696, 19.359], [1.0, 3.026, 19.359], [2.994, 8.696, 19.359], [4.995, 7.061, 19.482], [7.019, 1.391, 19.482], [0.985, 7.061, 19.482], [3.009, 1.391, 19.482], [5.007, 10.167, 20.113], [7.006, 4.497, 20.113], [0.997, 10.167, 20.113], [2.997, 4.497, 20.113], [5.003, 1.076, 21.111], [7.01, 6.746, 21.111], [0.993, 1.076, 21.111], [3.0, 6.746, 21.111], [4.999, 3.321, 22.11], [7.014, 8.992, 22.11], [0.99, 3.321, 22.11], [3.004, 8.992, 22.11], [5.011, 6.429, 22.74], [7.002, 0.758, 22.74], [1.001, 6.429, 22.74], [2.992, 0.758, 22.74], [5.003, 10.461, 22.844], [7.01, 4.79, 22.845], [0.993, 10.461, 22.844], [3.0, 4.79, 22.845], [5.0, 4.383, 24.528], [7.013, 10.053, 24.527], [0.991, 4.383, 24.528], [3.003, 10.053, 24.527], [5.077, 8.451, 24.798], [6.936, 2.78, 24.798], [1.068, 8.451, 24.798], [2.926, 2.78, 24.798]]}}], "notes_on_the_results": {"notes": ["the calculated gap is 0.2 to 0.4 eV narrower than the measured one"]}, "run_times": ["structure search with the learned potential PET-MAD, 5 runs (178 to 222 atoms): 646 to 1,105 s each on 16 vCPUs (AMD EPYC, Intel Xeon).", "r²SCAN relaxation in our DFT code, 4 runs (178 to 222 atoms): 128 to 362 s each on 60 vCPUs (AMD EPYC).", "r²SCAN single point in our DFT code (178 atoms): 323 s on 60 vCPUs (AMD EPYC).", "r²SCAN single point in our DFT code, 3 runs (180 to 222 atoms): 149 to 233 s each on 60 vCPUs (AMD EPYC)."]}